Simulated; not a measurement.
{"formula": "YSc5In6", "space_group": "Immm", "property": "surface energy and work function", "of": {"face": "(1 2 3)", "termination": "YSc5In6, with YSc5In6 at 2.60 Å beneath it as cut"}, "method": {"name": "r²SCAN on a slab", "program": "dft", "known_error": "In our r²SCAN tests on four faces of Fe and Ni, work functions were 0.25 to 1.0 eV too low, and Fe's mean surface energy matched measurement; other magnets' are untested."}, "notes": ["The slab was started in the crystal's magnetic order, and no other was tried at the face.", "The surface stress is rough: in our test on one face of a metal, it went from 0.8 to 1.9 N/m with the mesh and the thickness.", "The moments are sizes, for each element's outermost atoms, however deep those lie. Each is within a sphere whose radius is about 0.4 of its atom's shortest bond, so a change in that bond at the face changes the value by that alone.", "The cut breaks 18.9 Sc–In (3.10 to 3.24 Å), 5.7 In–In (3.20 to 3.26 Å), 3.8 Sc–Sc (3.20 to 3.24 Å), 3.8 Y–In (3.20 Å) and 1.9 Y–Sc (3.27 Å) bonds per nm², for the two new faces together.", "The slab is bare and stoichiometric. A learned potential (PET-OMat) chose its cut and starting positions, from which r²SCAN relaxed it. A reconstruction may have been missed, and no other thickness was tried.", "The remaining notes are on the crystal's structure and ground state.", "r²SCAN can give a metal moments that are too large, or that the real one lacks, and can choose the wrong order."], "values": {"surface_energy_J_per_m2": 1.06, "work_function_eV": 3.9, "tensile_surface_stress_averaged_over_directions_N_per_m": 1.1, "outer_atoms_move_out_from_slab_middle_A": {"In": 0.06, "Sc": -0.06, "Y": 0.14}, "moment_within_spheres_of_topmost_atoms_μB": {"Sc": 0.39}, "their_moment_within_spheres_in_the_crystal_μB": {"Sc": 0.41}}, "structure": {"cell": {"a": 4.576, "b": 8.772, "c": 13.745}, "sites": [["Y", "2a", 0, 0, 0], ["Sc", "2d", 0.5, 0, 0.5], ["Sc", "4i", 0, 0, 0.3328], ["Sc", "4j", 0.5, 0, 0.1701], ["In", "4h", 0, 0.2447, 0.5], ["In", "8l", 0, 0.2525, 0.1685]], "relaxed_in": "r²SCAN", "starting_structure": "a calculated one from the Alexandria database", "slab": {"atoms": 96, "thickness_A": 10.4, "surface_cell": {"a": 12.68, "b": 16.94, "gamma": 99.4}}}, "ground_state": {"method": "r²SCAN", "program": "dft", "energy_above_hull_meV_per_atom": 11, "magnetic_order": "antiferromagnetic"}, "run_times": {"this_property": ["The learned potential PET-OMat, first guess at the structure, which DFT may not use (24 atoms): 8 s on 4 vCPUs (AMD EPYC).", "The learned potential PET-OMat, screening and relaxations of candidate slabs, 3 runs (at most 96 atoms): from 39 s (1 face) to 2.9 min (15 faces) on 16 vCPUs (AMD EPYC), summing to 5.0 min.", "r²SCAN relaxation in a fixed cell, 4 runs (spin-polarised, cell with vacuum): from 2.6 min (24 atoms, 40 k-points, 4 steps) to 8.5 min (48 atoms, 24 k-points, 5 steps) on 16 vCPUs (Intel Xeon), summing to 24 min.", "r²SCAN single point, 7 runs (spin-polarised): from 88 s (24 atoms, 420 k-points) to 13 min (48 atoms, 48 k-points, cell with vacuum) on 16 vCPUs (Intel Xeon), summing to 52 min.", "Together these used 22 vCPU-hours.", "These runs were for 4 cuts of its faces together."]}}